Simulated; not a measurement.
{"formula": "Zn3InGa3", "space_group": "P6_3/mmc", "property": "optical response and colour of a metal", "method": {"name": "r²SCAN", "program": "dft", "known_error": "In our tests on 21 metals, its reflectance near 633 nm missed the measured one by 4 percentage points in the median, but by 19 to 28 in copper, TiN and AuAl₂, and in an earlier test by 38 in VN."}, "notes": ["The spectrum is that of independent particles, without local fields or spin–orbit coupling. The free electrons' damping isn't calculated, but taken as 0.1 eV. The transitions between bands are smeared by 0.1 eV, and their lifetimes, which would smooth peaks and dips, are left out.", "A reflectance is a flat surface's at normal incidence, and the colour is that of its mirror reflection in daylight. They and ε are means over polarisations. The film is free-standing and has that mean ε, and the sunlight is AM1.5G. The sphere is far smaller than the wavelength, and a value for a range is a mean over photon energy.", "The lowest plasmon is taken as the first energy at which ε₁ rises through zero with an ε₂ under 2, or under 5 if that zero is sharp. The strongest peak of energy loss can lie far higher. Over 8 eV ε₁ often grazes zero, so the plasmon can be many eV wide, and another zero could have counted. Its energy hasn't been tested against measurement."], "structure": {"cell": {"a": 7.88, "c": 4.736}, "sites": [["Zn", "6h", 0.5459, 0.0918, 0.25], ["In", "2c", "1/3", "2/3", 0.25], ["Ga", "6h", 0.8857, 0.7714, 0.25]], "relaxed_in": "r²SCAN", "starting_structure": "a calculated one from the Alexandria database"}, "values": {"unscreened_plasma_energy_of_free_electrons_eV": 6.87, "least_unscreened_plasma_energy_over_polarisations_eV": 6.09, "polarisation_of_plasmon_and_onset": "along c", "lowest_plasmon_eV": 12.63, "interband_onset_eV": null, "reflectance_percent": {"450 nm": 86, "550 nm": 86, "633 nm": 86, "650 nm": 86}, "permittivity_at_633_nm": {"ε1": -44, "ε2": 29}, "interband_ε2": {"0.5 eV": 223, "0.75 eV": 104, "1 eV": 75, "1.25 eV": 78, "1.5 eV": 59, "2 eV": 27, "3 eV": 8.3, "5 eV": 1.6}, "plasmonic_quality_−ε1/ε2_at_633_nm": 1.5, "colour_CIELAB": {"L*": 94, "a*": 0, "b*": 0, "C*": 0}, "sunlight_absorbed_by_an_opaque_piece_percent": 15, "daylight_through_a_10_nm_film_percent": 10, "width_of_hyperbolic_range_eV": 0.0, "absorption_of_a_small_sphere_in_water_um2_per_um3": {"400 to 700 nm": 4.1, "700 to 1350 nm": 1.3}, "mean_interband_ε2_from_800_to_2500_nm": 95}, "ground_state": {"method": "r²SCAN", "program": "dft", "energy_above_hull_meV_per_atom": 91, "magnetic_order": "none"}, "notes_on_the_results": {"notes": ["The free electrons' plasma energy is 6.87 eV (6.1 across c and 8.2 along c). The plasmon is given for light polarised along c, where the crystal conducts best. With the transitions between bands, the lowest plasmon lies at 12.63 eV, where that polarisation's ε₁ rises through zero and ε₂, with the free electrons' part, is 0.33.", "For light polarised along c, the ε₂ of the transitions between bands is already over 1 at 0.3 eV, the lowest energy that is looked at, so no onset is given. A clear window, in which it stays under 1 just above the plasmon, is looked for only where the plasmon lies under 5 eV.", "At 633 nm, depending on the polarisation, it reflects 84% across c and 91% along c, a contrast of 7 points.", "The absorption of a small sphere of it in water has no strong, clear peak between 0.5 and 5 eV, but rises to 61 μm² per μm³ by 5 eV. The sphere's plasmon needs ε₁ near −3.5 and a small ε₂."]}, "run_times": {"this_property": ["r²SCAN single point with independent-particle optics (14 atoms, 324 k-points, 165 bands, k·p interpolation between the k-points): 2.4 min on 4 vCPUs (AMD EPYC)."]}}